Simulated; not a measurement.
{"formula": "AmTeO5", "space_group": "P-1", "property": "effective masses", "method": {"name": "r²SCAN without spin–orbit coupling or phonons, as the bare bands' conductivity masses, averaged over each edge's carriers at 300 K", "program": "The DFT code and BoltzTraP2 26.3.1"}, "notes": ["A carrier's mass is the harmonic mean over directions.", "The distance to the next band is the least at one k-point, among the states within 0.1 eV of the edge.", "The moments are held in their order, which a real crystal may have lost at 300 K. Another order, even of nearly the same energy, can halve or double a heavy mass.", "Values are capped at 50 mₑ. A heavier mass is only rough, and the interpolation's noise can make it far too light.", "In reality an actinide's 5f bands are much changed by spin–orbit coupling and by correlation, which are left out, so the figures for any edge that is made of them are only a rough guide.", "The remaining notes are on the crystal's structure and ground state.", "Nearly all the compounds of Am from which the hull is built are copies of like elements' compounds, so a missing competing phase is likelier than usual.", "A partly filled 5f shell has several states in r²SCAN, and a calculation can end in one that is up to 0.1 eV per atom above the lowest, with another gap and another ranking of the magnetic orders. An order of the 5f electrons can distort a crystal far more here than it really does: in our tests it strained a cubic one by 3.5%. In our tests against measurement, r²SCAN bound trivalent americium too weakly, by about 0.8 eV for each Am atom, and tetravalent by 0.4. So it can make americium divalent where it really isn't.", "r²SCAN puts the filled 5f levels of americium too high and the empty ones too low, so the real gap may be much wider than r²SCAN's, as it was by 1.5 to 2 eV in our tests of three dioxides.", "r²SCAN can choose the wrong magnetic order, or give one to a crystal that really has none."], "caution": "Some of these results are doubtful; see the notes after them.", "structure": {"cell": {"a": 5.358, "b": 5.48, "c": 7.61, "alpha": 69.11, "beta": 69.84, "gamma": 72.71}, "sites": [["Am", "2i", 0.4651, 0.5302, 0.2483], ["Te", "1a", 0, 0, 0], ["Te", "1b", 0, 0, 0.5], ["O", "2i", 0.0578, 0.9081, 0.2596], ["O", "2i", 0.2602, 0.6757, 0.9906], ["O", "2i", 0.2696, 0.6807, 0.5448], ["O", "2i", 0.2762, 0.1993, 0.3697], ["O", "2i", 0.2886, 0.1831, 0.8889]], "relaxed_in": "r²SCAN", "starting_structure": "a guess, made by putting other elements into another crystal's structure, with its cell estimated from like compounds, by learned potentials and a fit to DFT's volumes"}, "values": {"electron_mass_mₑ": 31, "electron_masses_by_direction_mₑ": {"at 16° from a": 15, "at 20° from [1−10]": 35, "at 3° from the normal to the ab plane": "over 50"}, "electron_density_of_states_mass_mₑ": 15, "effective_density_of_conduction_states_at_300_K_per_cm3": 1.4e+21, "distance_to_the_next_conduction_band_of_its_spin_eV": 0.07, "hole_mass_mₑ": 7.6, "hole_masses_by_direction_mₑ": {"at 8° from [110]": 3.4, "at 10° from [1−10]": 9.7, "normal to the ab plane": "over 50"}, "hole_density_of_states_mass_mₑ": 9.0, "effective_density_of_valence_states_at_300_K_per_cm3": 6.8e+20, "distance_to_the_next_valence_band_of_its_spin_eV": 0.0}, "ground_state": {"method": "r²SCAN", "program": "dft", "energy_above_hull_meV_per_atom": 17, "magnetic_order": "antiferromagnetic", "kind_of_order_is_decided_in_this_method": false}, "notes_on_the_results": {"notes": ["Electrons: 15.4 mₑ at 16° from a, 35.3 at 20° from [1−10] and 210 at 3° from the normal to the ab plane, with a harmonic mean of 30.6. Their density-of-states mass, with all bands and valleys, is 14.7 mₑ. At the edge's own wavevector, the next band of its spin lies 0.25 eV higher. Among the states within 0.1 eV of the edge, that vertical distance falls to about 0.07 eV.", "Holes: 3.42 mₑ at 8° from [110], 9.69 at 10° from [1−10] and 890 normal to the ab plane, with a harmonic mean of 7.56. Their density-of-states mass, with all bands and valleys, is 9.05 mₑ. At the edge's own wavevector, the next band of its spin lies 0.10 eV lower. Among the states within 0.1 eV of the edge, that vertical distance falls to zero.", "The gap of these bands, 0.66 eV, is well under HSE06's, 2.33, so their edges may be other states than the real ones, or have other shapes.", "The magnetic cell is twice as large as the crystal's primitive cell. That folds the bands, so the next band can be the same one, brought from another wavevector.", "The remaining notes are on the crystal's structure and ground state.", "The crystal's relaxation began in space group C2/c with 14 atoms in the primitive cell, and didn't keep that symmetry.", "The ground state's moments on americium are the spins alone, without the orbital moments that spin–orbit coupling brings. The real moments on americium, and their order, may be quite different, or they may vanish."], "on_the_method": {"known_error": "We have no test on magnets or on bands as narrow as its electrons' and holes', whose masses depend strongly on the functional, and whose real carriers often hop as small polarons."}}, "run_times": {"this_property": ["r²SCAN single point with band energies, 5 runs (28 atoms, 120 k-points, spin-polarised): from 77 s (bands at 1 k-point) to 4.8 min (bands at 320 k-points) on 16 vCPUs, summing to 15 min.", "BoltzTraP2, band interpolation and Boltzmann transport (28 atoms, 18 bands, 294 irreducible k-points): 5 s on 4 vCPUs (AMD EPYC).", "Together these used 3.9 vCPU-hours."]}}